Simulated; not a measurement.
{"formula": "Mg2Co5NiB2", "space_group": "P4/mbm", "property": "magnetocrystalline anisotropy and orbital moments", "method": {"name": "r²SCAN with spin–orbit coupling, in the projected form, by second variation, summed by tetrahedra, without the spins' canting", "program": "dft", "known_error": "On 20 ferromagnetic metals in our tests, given their measured structures and orders, it had the measured easy direction for 16 and the anisotropy constant within a factor of two for 10, but another order can reverse its sign. r²SCAN has no unique form for spins that can tilt. On 60 random magnets with small cells, in the DFT code but with smearing, older PAW data and coarser k-meshes, the spin–orbit part in its multicollinear form, which we trust less, differed from the projected form's by a median of 21%, and had the other sign for 6."}, "notes": ["The anisotropy field is 2K/M, the magnetic hardness is √(K/μ₀M²), and the bound on the energy product is for a coercivity as large as that field.", "The anisotropy is for 0 K, and includes the dipolar energy. We haven't tested the orbital moments against measurements.", "The remaining notes are on the crystal's structure and ground state.", "r²SCAN puts the magnetic metals Cr, Fe and Co too low in energy beside many of their compounds, so one that has been made can seem unstable, most of all where that element is among its competing phases.", "r²SCAN can give a metal moments that are too large, or that the real one lacks, and can choose the wrong order."], "values": {"anisotropy_constant_MJ_per_m3": 2.16, "anisotropy_energy_meV_per_magnetic_atom": 0.24, "easy_axis": "c", "direction_is_clear_of_the_k_point_error": true, "anisotropy_field_T": 12, "magnetic_hardness_parameter": 3.54, "bound_on_the_energy_product_kJ_per_m3": 43, "spin_magnetisation_T": 0.47, "orbital_moments_μB": {"spins along c": {"Co1": 0.037, "Co2": 0.067, "Ni": 0.091}, "spins along a": {"Co1": 0.023, "Co2": 0.042, "Ni": 0.071}}}, "structure": {"cell": {"a": 8.61, "c": 2.843}, "sites": [["Mg", "4g", 0.1759, 0.6759, 0], ["Co", "2c", 0, 0.5, 0.5], ["Co", "8j", 0.069, 0.2173, 0.5], ["Ni", "2a", 0, 0, 0], ["B", "4g", 0.3766, 0.8766, 0]], "relaxed_in": "r²SCAN", "starting_structure": "a calculated one from the Alexandria database"}, "ground_state": {"method": "r²SCAN", "program": "dft", "energy_above_hull_meV_per_atom": 126, "magnetic_order": "ferrimagnetic"}, "notes_on_the_results": {"notes": ["In the calculated order, spins are parallel out to 2.42 Å, and opposed in all of the Co1–Co2 pairs at 2.51 Å and in none of the Co2–Co2 pairs at 2.60 Å. An element's sites are numbered as they come in the structure. The real crystal's pattern can be another.", "Spin–orbit coupling is added to the collinear state by second variation. In r²SCAN the spin moments within atomic spheres are Co1 −0.68, Co2 1.15, Ni 0.84, B −0.05 μB. The magnetic atoms are taken to be those of Co1, Co2 and Ni.", "The easy axis is c. Spins at right angles to it, along a, cost 0.237 meV per magnetic atom more, so K = 2.16 MJ/m³, to within about 0.05 from the k-points and how they are summed.", "In meV per magnetic atom, the energy along a less that along c is made of +0.222 from spin–orbit coupling in second variation with smearing, +0.011 from removing the smearing and +0.004 from the dipolar fields between the atoms (without a sample's shape). Half the change in each element's spin–orbit energy is Mg −0.001, Co +0.120, Ni +0.100, B +0.000. That splits what two elements cause together equally between them, and would add up to the first part if second order were exact.", "Orbital moments are means over a site's atoms, projected on orthogonalised (Löwdin) atomic orbitals, in second variation, and positive where parallel to the atom's spin.", "The dipolar part is summed over the spin density of the run without spin–orbit coupling. It leaves out each atom's field on itself, taking an atom to be all the points that lie nearest to it. With touching spheres as the atoms, it would be +0.003 meV per magnetic atom, in place of +0.004.", "In its projected form, r²SCAN sees the spin density only along the direction that is being tested, so a tilt of the spins away from that direction has no exchange field. Symmetry lets the spins cant when they lie along some of these directions. The projected form leaves out the energy of that canting, which can exceed the whole anisotropy, and reverse its sign.", "The finest k-mesh has 1,296 points. The directions' energies are summed on it by tetrahedra, which have no smearing but converge more slowly with the k-mesh. The density, the spin and orbital moments and the elements' shares have a Gaussian smearing of 0.1 eV. The PAW data and the cutoff, of 561 eV, are the defaults of the DFT code."]}, "run_times": {"this_property": ["r²SCAN single point (20 atoms, 162 k-points, spin-polarised): 49 s on 8 vCPUs (Intel Xeon).", "NumPy and SciPy, dipolar sum over the spin density: 11 s on 8 vCPUs (Intel Xeon).", "r²SCAN single point with force-theorem magnetic anisotropy, continued from the converged state (20 atoms, 162 k-points, 1,296-point k-mesh for the non-self-consistent bands, spin-polarised): 6.3 min on 8 vCPUs (Intel Xeon).", "Together these used 58 vCPU-minutes."]}}